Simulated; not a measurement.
{"formula": "Ca2RuSbO6", "space_group": "P2_1/c", "property": "electric field gradients and quadrupole couplings", "method": {"name": "r²SCAN", "program": "dft", "known_error": "In our tests on 74 crystals, none a known magnet or with a U, 83 quadrupole couplings lay typically 10% from the measured ones, but small ones can be far off, and in four salts with nearly degenerate d orbitals Fe's Mössbauer splittings were mostly 1.6 to 3 times too large."}, "notes": ["The gradients are for atoms at rest. Vzz is the tensor's principal value of largest size. A coupling is the size of eQVzz/h, for the isotope's tabulated quadrupole moment Q (Stone, IAEA, INDC(NDS)-0833, 2021). A site's number counts its element's sites in the structure's order.", "Spin–orbit coupling is left out, which can move the gradients at and beside Sb. In our tests it moved some heavy elements' by next to nothing, and Bi's in Bi₂Se₃ by over half.", "The gradients are those of the magnetic state, whose order, uneven filling of the orbitals or slight distortion can give a site a gradient or an asymmetry that the structure's symmetry forbids. Where it makes a site's atoms differ, the largest is given. An NQR line leaves out the hyperfine field of that order, which would split it.", "The remaining notes are on the crystal's structure and ground state.", "The magnetic orders were compared without spin–orbit coupling, which is strong on Ru, and can change which is lowest.", "r²SCAN can choose the wrong magnetic order, or give one to a crystal that really has none."], "caution": "The crystal's structure or ground state is in some doubt; see the notes after the results.", "structure": {"cell": {"a": 5.408, "b": 5.673, "c": 9.338, "beta": 124.3}, "sites": [["Ca", "4e", 0.232, 0.0574, 0.7503], ["Ru", "2a", 0, 0, 0], ["Sb", "2d", 0.5, 0, 0.5], ["O", "4e", 0.152, 0.1901, 0.4503], ["O", "4e", 0.2553, 0.706, 0.4474], ["O", "4e", 0.3544, 0.0382, 0.2516]], "relaxed_in": "r²SCAN", "starting_structure": "a calculated one from the Alexandria database"}, "values": {"sites": {"Ca": {"Vzz_1e21_V_per_m2": -2.46, "asymmetry": 0.16, "isotope": "43Ca", "quadrupole_coupling_size_MHz": 2.42, "highest_NQR_line_MHz": 0.518}, "Ru": {"Vzz_1e21_V_per_m2": -17.1, "asymmetry": 0.55, "isotope": "101Ru", "quadrupole_coupling_size_MHz": 190, "highest_NQR_line_MHz": 54.2}, "Sb": {"Vzz_1e21_V_per_m2": -3.88, "asymmetry": 0.74, "Vzz_axis": "at 19° to its shortest bond (to O)", "isotope": "121Sb", "quadrupole_coupling_size_MHz": 51.0, "highest_NQR_line_MHz": 14.1}, "O1": {"Vzz_1e21_V_per_m2": 11.0, "asymmetry": 0.11, "isotope": "17O", "quadrupole_coupling_size_MHz": 6.83, "highest_NQR_line_MHz": 2.04}, "O2": {"Vzz_1e21_V_per_m2": 10.6, "asymmetry": 0.1, "isotope": "17O", "quadrupole_coupling_size_MHz": 6.58, "highest_NQR_line_MHz": 1.97}, "O3": {"Vzz_1e21_V_per_m2": 10.2, "asymmetry": 0.16, "isotope": "17O", "quadrupole_coupling_size_MHz": 6.31, "highest_NQR_line_MHz": 1.88}}}, "ground_state": {"method": "r²SCAN", "program": "dft", "energy_above_hull_meV_per_atom": 62, "magnetic_order": "antiferromagnetic"}, "notes_on_the_results": {"notes": ["By Löwdin's projections, Sb's p orbital along the axis of Vzz holds 0.61 electrons, and the two across it 0.60 each on average. These counts move charge from anions to cations, so they compare only between sites with like neighbours, and to about 0.03 electron. In our tests an imbalance of under 0.2 electron followed the gradient poorly.", "The remaining notes are on the crystal's structure and ground state.", "Without a U, the gap in r²SCAN of a compound with moments on an open d shell can be several times too narrow."]}, "run_times": {"this_property": ["r²SCAN single point with electric field gradients (40 atoms, 96 k-points, spin-polarised): 2.0 min on 16 vCPUs (AMD EPYC).", "r²SCAN single point (40 atoms, 96 k-points, spin-polarised): 2.3 min on 16 vCPUs (AMD EPYC).", "Together these used 69 vCPU-minutes."]}}